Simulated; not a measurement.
{"formula": "Zr6CoZn", "space_group": "I4/mmm", "property": "Bader charges", "method": {"name": "r²SCAN, with Bader's analysis of the density", "program": "our DFT code", "known_error": "In our tests on over 100 crystals, our DFT code's and VASP's mean charges of an element differed by 0.01 e in the median, and by about 0.3 e at most, in perchlorates, where our DFT code's match a calculation with all the electrons."}, "notes": ["Sites are numbered by element in the order of the structure's list, and are given only where an element's atoms differ by 0.05 e or more.", "A Bader charge is not an oxidation state: in a salt it's usually smaller, and in an alloy it also counts how the atoms share the space.", "Our own script averages the atoms' charges, and gives any maximum of the density on a bond between two like atoms of a non-metal or metalloid to those atoms.", "Electrons between the atoms, as in an electride, count as an atom's unless the density has a maximum there.", "The remaining notes are on the crystal's structure and ground state.", "r²SCAN puts the magnetic metals Cr, Fe and Co too low in energy beside many of their compounds, so one that has been made can seem unstable, most of all where that element is among its competing phases.", "r²SCAN can give a metal moments that are too large, or that the real one lacks, and can choose the wrong order."], "caution": "The crystal's structure or ground state is in some doubt; see the notes after the results.", "values": {"mean_charges_e": {"Zr": 0.43, "Co": -1.37, "Zn": -1.2}, "charges_of_unlike_sites_e": {"Zr1": 0.21, "Zr2": 0.54}, "mean_basin_volumes_Å3": {"Zr": 20.5, "Co": 20.6, "Zn": 20.1}}, "structure": {"cell": {"a": 4.581, "c": 15.573}, "sites": [["Zr", "4e", 0, 0, 0.25], ["Zr", "8g", 0, 0.5, 0.1086], ["Co", "2a", 0, 0, 0], ["Zn", "2b", 0, 0, 0.5]], "relaxed_in": "r²SCAN", "starting_structure": "a calculated one from the Alexandria database"}, "ground_state": {"method": "r²SCAN", "program": "our DFT code", "energy_above_hull_meV_per_atom": 43, "magnetic_order": "ferromagnetic", "kind_of_order_is_decided_in_this_method": false}, "notes_on_the_results": {"notes": ["The remaining notes are on the crystal's structure and ground state.", "The magnetic order is undecided, since the lowest states are too close to rank with confidence."]}, "run_times": {"this_property": ["Our DFT code, r²SCAN single point with Bader charges (8 atoms, 576 k-points, spin-polarised): 65 s on 4 vCPUs (AMD EPYC)."]}}